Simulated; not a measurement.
{"formula": "NaNiAsO4", "space_group": "R-3", "property": "refractive index and optical absorption", "method": {"name": "r²SCAN+U by independent particles, moved to HSE06's gap, without excitons, local fields, phonons or spin–orbit coupling", "program": "dft", "known_error": "We have no test on magnets, and in our tests on 54 other crystals with direct gaps over 1.2 eV, it missed the refractive index measured below the gap by 3% on average."}, "notes": ["In a magnet one shift for all transitions is crude, and those within an ion's own shell, which colour many such crystals, are missing.", "The onsets share the error of HSE06's gap. In our tests on 44 magnetic insulators of 3d metals, HSE06 missed the measured gap, mostly an edge of absorption, by 0.7 eV on average, and was usually too wide.", "The remaining notes are on the crystal's structure and ground state.", "In our tests on oxides of divalent Mn or Ni, the gap in r²SCAN with a U was mostly too narrow, by up to 1.8 eV.", "r²SCAN+U can choose the wrong magnetic order, or give one to a crystal that really has none."], "caution": "Some of these results are doubtful; see the notes after them.", "values": {"refractive_index_at_long_wavelengths": 1.7, "electronic_permittivity": 2.91, "refractive_index_at_589_nm": 1.73, "refractive_index_at_589_nm_by_polarisation": {"across c": 1.74, "along c": 1.72}, "birefringence_at_long_wavelengths": 0.019, "birefringence_at_589_nm": 0.021, "abbe_number": 40, "onset_of_direct_absorption_at_1_per_μm_eV": 5.37, "onset_above_band_gap_eV": 0.62, "onset_of_direct_absorption_at_10_per_μm_eV": 5.64, "direct_absorption_at_589_nm_per_μm": 0, "efficiency_of_an_ideal_solar_cell_0.5_μm_thick_by_direct_absorption_percent": 0.0}, "structure": {"cell": {"a": 4.955, "c": 26.396}, "sites": [["Na", "6c", 0, 0, 0.2129], ["Ni", "6c", 0, 0, 0.3357], ["As", "6c", 0, 0, 0.0664], ["O", "6c", 0, 0, 0.129], ["O", "18f", -0.0007, 0.3434, 0.3791]], "relaxed_in": "r²SCAN+U (U = 2.4 eV on Ni)", "starting_structure": "a calculated one from the Materials Project"}, "ground_state": {"method": "r²SCAN+U", "program": "dft", "energy_above_hull_meV_per_atom": 0, "magnetic_order": "antiferromagnetic"}, "notes_on_the_results": {"notes": ["Every transition is moved up by 1.07 eV, which makes the least direct gap 4.76 eV, as in HSE06. That is also its band gap.", "The transition across r²SCAN+U's least direct gap is forbidden or nearly so: its Kane energy 2|p|²/m is under 0.01 eV. The first transition at that point whose mean Kane energy is 1 eV or more lies 1.18 eV higher.", "Direct absorption that is under 1 per μm, but can still matter in a thick piece, begins at the least direct gap of 4.76 eV.", "Some polarisation reaches 1 per μm at 5.34 eV, and at 5.54 eV all of them do, a spread of 0.20 eV. By axis, it is first reached at 5.36 eV across c and 5.53 eV along c.", "Up to 12 eV, the mean ε₂, smoothed, has peaks of 2.3 at 7.2 eV and 2.8 at 9.9 eV.", "The order of its spins splits polarisations that the given structure makes alike, so the spread of the onsets is unsure, and the birefringence may owe something to that order."]}, "run_times": {"this_property": ["HSE06 single point with band energies (28 atoms, 16 k-points, bands at 5 k-points, spin-polarised): 74 s on 16 vCPUs (AMD EPYC).", "r²SCAN+U single point with independent-particle optics, 2 runs (28 atoms, 128 k-points, spin-polarised): 83 s (1 k-point for the optics, 68 empty bands) and 1.9 h (102 empty bands) on 16 vCPUs (AMD EPYC).", "Together these used 32 vCPU-hours."]}}